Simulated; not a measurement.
{"material": "amorphous Hf₀.₇Si₀.₃O₂ on InGaAs₂", "family": "amorphous insulators on silicon, germanium and other cubic channels", "design": {"channel": "InGaAs2", "host": "Hf", "guest": "Si", "share": 0.3, "nitrogen": 0}, "what": "one cell of amorphous Hf₀.₇Si₀.₃O₂", "formula": "Hf24O68Si10", "method": "Quenched from the melt with the learned potential PET-MAD, which also gave the vibrations, and relaxed with its cell in r²SCAN (our DFT code). The gap with vibrations is from one snapshot, so its difference from the gap at rest is noisy. A gap is at Γ. It passes over one filled level for every 20 anions, and up to as many empty ones that are spread over fewer than ten atoms. The optical permittivity is from r²SCAN in VASP.", "check_against_measurements": {"summary": "This method failed its check, against internal photoemission from one group on 12 channels and photoemission from seven groups on silicon. Between channels, a change in the insulator's conduction edge over the channel's valence edge was 0.68 eV off (root mean square), where 0.5 was allowed and predicting no change gives 0.70. A change of insulator was 0.69 eV off for electrons, against 0.64, and 0.87 for holes, against 0.92. Without silica, both were about twice as far off as predicting no change. Against internal photoemission, the conduction edges of insulators other than silica lay 0.5 eV too low on silicon, on average, and 0.5 eV too high on germanium. Barriers for holes were 0.7 eV too high on average, and Al₂O₃'s and HfO₂'s on silicon 0.9 to 2.3 eV too high. Nine of the alloy channels weren't compared, SiGe among them. The channel's gap, which the barrier for electrons subtracts, is unchecked, as are the density, the permittivity and the bonds.", "properties": {}}, "caveats": ["By our own rule, a cell is partly crystallised if its cations' strongest Bragg peak is over half a perfect crystal's. Glassy ones have 0.15 to 0.4 of it, and some lie between.", "The hybrid's gaps of these glasses can miss those of real films by about 2 eV either way. Silica's is 9.9 eV against a measured 8.9 (Afanas'ev and Stesmans, 2000)."], "quench_ps": 13.8, "partly_crystallised": false, "density_g_cm3": 6.984, "optical_permittivity_zz": 3.535, "gap_ev": {"r2scan": 4.729, "hse06": 5.846, "dielectric_dependent_pbe0": 6.926, "dielectric_dependent_pbe0_with_vibrations": 6.783}, "cations": {"Hf": {"anions_around": 6.167, "median_bond_angstrom": 2.094}, "Si": {"anions_around": 4.1, "median_bond_angstrom": 1.635}}, "largest_force_left_ev_angstrom": 0.032, "structure_from_learned_potential": {"lattice_angstrom": [[11.068, 0.0, 0.0], [0.0, 11.068, 0.0], [0.0, 0.0, 11.068]], "sites_fractional": [["O", 0.3453, 0.2072, 0.6653], ["Hf", 0.6396, 0.1635, 0.3484], ["Hf", 0.3357, 0.7493, 0.9618], ["Hf", 0.5701, 0.3522, 0.0897], ["O", 0.3103, 0.9403, 0.2569], ["O", 0.0672, 0.0964, 0.7609], ["O", 0.1404, 0.2956, 0.5963], ["Hf", 0.3322, 0.0516, 0.1141], ["Hf", 0.6373, 0.5904, 0.9176], ["Si", 0.5929, 0.3873, 0.7591], ["O", 0.8146, 0.87, 0.7904], ["O", 0.6528, 0.5089, 0.0767], ["Hf", 0.3596, 0.0339, 0.4016], ["Si", 0.0171, 0.42, 0.929], ["O", 0.245, 0.9771, 0.5335], ["O", 0.632, 0.253, 0.7278], ["O", 0.6751, 0.1848, 0.0486], ["O", 0.2415, 0.9022, 0.0155], ["Hf", 0.3491, 0.8731, 0.6564], ["O", 0.0555, 0.5501, 0.9975], ["Si", 0.0929, 0.217, 0.1163], ["Hf", 0.3845, 0.7425, 0.3043], ["O", 0.8542, 0.4896, 0.579], ["O", 0.4254, 0.8307, 0.8329], ["O", 0.9119, 0.0479, 0.9147], ["O", 0.4542, 0.3667, 0.4307], ["O", 0.0339, 0.4331, 0.7843], ["O", 0.4114, 0.3961, 0.1527], ["O", 0.6086, 0.5655, 0.5358], ["Hf", 0.6173, 0.8756, 0.8133], ["O", 0.5089, 0.99, 0.0907], ["O", 0.483, 0.597, 0.3148], ["Si", 0.9381, 0.1904, 0.3266], ["O", 0.6894, 0.2419, 0.4986], ["O", 0.4698, 0.4194, 0.6865], ["O", 0.7205, 0.049, 0.6608], ["O", 0.6875, 0.9859, 0.9655], ["Hf", 0.8275, 0.0673, 0.0758], ["O", 0.0342, 0.8353, 0.8751], ["O", 0.2236, 0.7522, 0.66], ["O", 0.9338, 0.2756, 0.4435], ["O", 0.6277, 0.3307, 0.2663], ["Hf", 0.8938, 0.9128, 0.4293], ["O", 0.2773, 0.0129, 0.76], ["O", 0.0206, 0.5399, 0.317], ["O", 0.0151, 0.2684, 0.2275], ["Hf", 0.1006, 0.0014, 0.9227], ["O", 0.7352, 1.0, 0.4012], ["O", 0.4447, 0.1521, 0.2651], ["Hf", 0.3409, 0.313, 0.2911], ["O", 0.9296, 0.7558, 0.3526], ["O", 0.6572, 0.7052, 0.761], ["Si", 0.7209, 0.1921, 0.6313], ["O", 0.544, 0.3925, 0.8988], ["O", 0.2791, 0.1937, 0.4401], ["O", 0.088, 0.5487, 0.5373], ["O", 0.8092, 0.166, 0.25], ["O", 0.2273, 0.4281, 0.3905], ["O", 0.5207, 0.0599, 0.8494], ["Hf", 0.7489, 0.6271, 0.6185], ["O", 0.7853, 0.9211, 0.1634], ["O", 0.0724, 0.3035, 0.9985], ["O", 0.6262, 0.7642, 0.9771], ["O", 0.4176, 0.7548, 0.1235], ["O", 0.8515, 0.6757, 0.9319], ["Hf", 0.8924, 0.0326, 0.7289], ["Hf", 0.6051, 0.4919, 0.3758], ["Hf", 0.6062, 0.8856, 0.4762], ["Si", 0.9132, 0.5788, 0.0269], ["O", 0.459, 0.6057, 0.9211], ["O", 0.2975, 0.3305, 0.8784], ["Hf", 0.3221, 0.3588, 0.5618], ["Si", 0.8984, 0.622, 0.3012], ["O", 0.2369, 0.1175, 0.966], ["Hf", 0.357, 0.4834, 0.8295], ["O", 0.2285, 0.6631, 0.357], ["Hf", 0.6213, 0.8522, 0.1306], ["O", 0.7565, 0.7929, 0.5261], ["O", 0.9458, 0.6809, 0.7164], ["Hf", 0.3625, 0.1662, 0.846], ["O", 0.4563, 0.1861, 0.0152], ["O", 0.5728, 0.825, 0.3019], ["Hf", 0.968, 0.3612, 0.5976], ["O", 0.2355, 0.622, 0.8678], ["O", 0.9659, 0.9565, 0.5871], ["O", 0.035, 0.0824, 0.0884], ["O", 0.7719, 0.5648, 0.3461], ["O", 0.528, 0.0572, 0.4591], ["O", 0.874, 0.442, 0.9771], ["Si", 0.9131, 0.7673, 0.8298], ["O", 0.2288, 0.2028, 0.1753], ["O", 0.8822, 0.6337, 0.1544], ["O", 0.6969, 0.4884, 0.7639], ["Hf", 0.1863, 0.1196, 0.6237], ["Si", 0.1425, 0.5516, 0.3987], ["Hf", 0.1258, 0.6143, 0.7051], ["O", 0.2668, 0.4968, 0.6699], ["O", 0.8619, 0.2224, 0.6742], ["O", 0.985, 0.0546, 0.3559], ["O", 0.4126, 0.8434, 0.4649], ["O", 0.5373, 0.8872, 0.6481], ["Si", 0.5736, 0.0877, 0.9869]]}, "structure_after_r2scan": {"lattice_angstrom": [[10.973, -0.239, -0.06], [-0.239, 10.902, 0.036], [-0.06, 0.036, 11.24]], "sites_fractional": [["O", 0.3321, 0.1969, 0.6643], ["Hf", 0.6451, 0.166, 0.3481], ["Hf", 0.3352, 0.7452, 0.9608], ["Hf", 0.5775, 0.3558, 0.0924], ["O", 0.3164, 0.9366, 0.2571], ["O", 0.0673, 0.1067, 0.7789], ["O", 0.13, 0.2803, 0.5883], ["Hf", 0.3414, 0.0533, 0.1153], ["Hf", 0.6388, 0.5978, 0.9153], ["Si", 0.5963, 0.3867, 0.7619], ["O", 0.8222, 0.8641, 0.7854], ["O", 0.6624, 0.518, 0.0735], ["Hf", 0.3597, 0.0327, 0.4028], ["Si", 0.0201, 0.4203, 0.9328], ["O", 0.248, 0.9765, 0.5373], ["O", 0.6382, 0.2522, 0.7348], ["O", 0.6779, 0.1929, 0.0485], ["O", 0.249, 0.8981, 0.0196], ["Hf", 0.345, 0.873, 0.6582], ["O", 0.0561, 0.5553, 0.9991], ["Si", 0.0983, 0.2166, 0.1177], ["Hf", 0.3794, 0.7432, 0.3079], ["O", 0.8383, 0.4836, 0.576], ["O", 0.4231, 0.8282, 0.8314], ["O", 0.9188, 0.0325, 0.92], ["O", 0.455, 0.3693, 0.4346], ["O", 0.0349, 0.4339, 0.7899], ["O", 0.4191, 0.396, 0.1529], ["O", 0.6048, 0.5856, 0.5317], ["Hf", 0.6168, 0.8826, 0.8079], ["O", 0.5185, 0.9899, 0.0823], ["O", 0.4734, 0.5942, 0.3142], ["Si", 0.9403, 0.1944, 0.3207], ["O", 0.6861, 0.2384, 0.5046], ["O", 0.4733, 0.4131, 0.6864], ["O", 0.7169, 0.0442, 0.6697], ["O", 0.6946, 0.011, 0.9371], ["Hf", 0.8258, 0.0698, 0.0703], ["O", 0.0424, 0.8234, 0.8762], ["O", 0.2225, 0.7432, 0.6528], ["O", 0.924, 0.2833, 0.4319], ["O", 0.6332, 0.3367, 0.2701], ["Hf", 0.8985, 0.9179, 0.4396], ["O", 0.2582, 0.0001, 0.7663], ["O", 0.0124, 0.5419, 0.3213], ["O", 0.0247, 0.273, 0.2266], ["Hf", 0.1042, 0.9947, 0.9281], ["O", 0.7424, 0.0012, 0.4062], ["O", 0.4511, 0.1527, 0.2644], ["Hf", 0.3436, 0.3168, 0.2923], ["O", 0.9327, 0.7674, 0.3502], ["O", 0.6498, 0.7081, 0.7584], ["Si", 0.7187, 0.1896, 0.6353], ["O", 0.5467, 0.397, 0.8983], ["O", 0.2832, 0.1941, 0.4323], ["O", 0.0811, 0.5326, 0.5376], ["O", 0.8111, 0.1657, 0.2453], ["O", 0.2229, 0.4254, 0.3871], ["O", 0.5085, 0.061, 0.8463], ["Hf", 0.7497, 0.6298, 0.6234], ["O", 0.7683, 0.9248, 0.1516], ["O", 0.0793, 0.306, 0.0022], ["O", 0.6289, 0.7752, 0.9716], ["O", 0.4207, 0.7526, 0.125], ["O", 0.8486, 0.6681, 0.9296], ["Hf", 0.8928, 0.0384, 0.7407], ["Hf", 0.6001, 0.4987, 0.3797], ["Hf", 0.6066, 0.8829, 0.479], ["Si", 0.9117, 0.5751, 0.0289], ["O", 0.4575, 0.6053, 0.9279], ["O", 0.2976, 0.3287, 0.8756], ["Hf", 0.3179, 0.3476, 0.5611], ["Si", 0.8981, 0.631, 0.2979], ["O", 0.2383, 0.1166, 0.9731], ["Hf", 0.362, 0.4812, 0.8236], ["O", 0.2224, 0.6641, 0.3646], ["Hf", 0.6041, 0.8389, 0.1341], ["O", 0.7656, 0.802, 0.5337], ["O", 0.9443, 0.6739, 0.7158], ["Hf", 0.3534, 0.1614, 0.8422], ["O", 0.4591, 0.1881, 0.0115], ["O", 0.5715, 0.8227, 0.3083], ["Hf", 0.9637, 0.3651, 0.582], ["O", 0.2364, 0.6157, 0.8615], ["O", 0.9841, 0.9857, 0.5943], ["O", 0.0337, 0.0811, 0.0928], ["O", 0.7667, 0.5776, 0.3403], ["O", 0.5321, 0.0534, 0.455], ["O", 0.8761, 0.4328, 0.9819], ["Si", 0.9162, 0.7606, 0.8283], ["O", 0.2347, 0.2009, 0.1763], ["O", 0.8898, 0.6388, 0.1521], ["O", 0.701, 0.4942, 0.765], ["Hf", 0.1591, 0.1029, 0.6253], ["Si", 0.1373, 0.5452, 0.4005], ["Hf", 0.1257, 0.6019, 0.7071], ["O", 0.2663, 0.4886, 0.6665], ["O", 0.8636, 0.2223, 0.6719], ["O", 0.989, 0.0616, 0.3596], ["O", 0.4089, 0.8404, 0.4647], ["O", 0.5332, 0.8874, 0.6455], ["Si", 0.576, 0.0943, 0.9781]]}, "run_times": ["r²SCAN and HSE06 on the channel's crystal in our DFT code (8 atoms): 279 s on 16 vCPUs (AMD EPYC).", "melt, quench and vibrations of the glass with PET-MAD, 6 runs (102 atoms): 1,969 to 2,621 s each on 4 vCPUs (AMD EPYC).", "r²SCAN relaxation of the glass in our DFT code, 6 runs (102 atoms): 174 to 953 s each on 16 vCPUs (AMD EPYC, Intel Xeon).", "levels of the glass in our DFT code, once with HSE06 and twice with dielectric-dependent PBE0, 6 runs (102 atoms): 341 to 704 s each on 16 vCPUs (AMD EPYC, Intel Xeon).", "melt and quench of the insulator on the channel with PET-MAD, 10 runs (241 atoms): 587 to 2,357 s each on 16 vCPUs (AMD EPYC, Intel Xeon).", "r²SCAN relaxation of the stack in our DFT code, 10 runs (241 atoms): 244 to 782 s each on 16 vCPUs (AMD EPYC, Intel Xeon)."]}